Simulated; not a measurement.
{"formula": "Ti12PtIn3", "space_group": "P4/mmm", "property": "magnetic ground state among collinear orders", "method": {"name": "r²SCAN", "program": "dft", "known_error": "On metals with no moment on V to Ni or in an f shell in our tests, it told rightly whether a magnet has a net moment or is an antiferromagnet in 4 of 7, gave moments to 7 of 18 that have no magnetic order, and made weak magnets' moments several times too large. Its competing phases and elements may have used any of our builds. Put on one zero, their energies agreed within 0.13 meV per atom in nine of ten, but about one magnetic run in fifty ended in another state."}, "notes": ["The moments are spins alone, and a site's is that within a sphere whose radius is about 0.4 of its atom's shortest bond.", "A label such as Ti1 counts that element's sites, in the structure's order.", "The values with spin–orbit coupling rest on a further run, with no atom moved and the spins started along c. All the others leave it out.", "The polarisation is averaged over about 0.1 eV.", "r²SCAN can give a metal moments that are too large, or that the real one lacks, and can choose the wrong order."], "caution": "Some of these results are doubtful; see the notes after them.", "structure": {"cell": {"a": 4.236, "c": 16.118}, "sites": [["Ti", "1a", 0, 0, 0], ["Ti", "1b", 0, 0, 0.5], ["Ti", "2g", 0, 0, 0.2389], ["Ti", "4i", 0, 0.5, 0.1117], ["Ti", "4i", 0, 0.5, 0.3702], ["Pt", "1c", 0.5, 0.5, 0], ["In", "1d", 0.5, 0.5, 0.5], ["In", "2h", 0.5, 0.5, 0.2425]], "relaxed_in": "r²SCAN", "starting_structure": "a calculated one from the Alexandria database"}, "values": {"magnetic_order": "ferromagnetic", "kind_of_order_is_decided_in_this_method": true, "net_moment_μB_per_formula_unit": 16.58, "magnetisation_T": 0.67, "site_moments_μB": {"Ti1": 1.1, "Ti2": 1.27, "Ti3": 1.22, "Ti4": 0.86, "Ti5": 1.21, "Pt": 0.09, "In1": -0.07, "In2": -0.06}, "spin_polarisation_at_fermi_level_percent": 39, "with_spin_orbit": {"sizes_of_spin_moments_μB": {"Ti": {"from": 0.85, "to": 1.27}}, "net_spin_moment_μB_per_formula_unit": 16.51}, "without_it_on_the_same_k_points": {"sizes_of_spin_moments_μB": {"Ti": {"from": 0.85, "to": 1.27}}, "net_spin_moment_μB_per_formula_unit": 16.52}, "list_of_orders": [{"order": "parallel spins", "energy_meV_per_magnetic_atom": 0}, {"order": "spins opposed in half of the Ti1–Ti4 pairs at 2.78 Å, none of the Ti3–Ti4 pairs at 2.95 Å, none of the Ti2–Ti5 pairs at 2.98 Å and none of the Ti3–Ti5 pairs at 2.99 Å", "energy_meV_per_magnetic_atom": 8.4}, {"order": "spins opposed in none of the Ti1–Ti4 pairs at 2.78 Å, all of the Ti3–Ti4 pairs at 2.95 Å, none of the Ti2–Ti5 pairs at 2.98 Å and none of the Ti3–Ti5 pairs at 2.99 Å", "energy_meV_per_magnetic_atom": 18.4}]}, "ground_state": {"method": "r²SCAN", "program": "dft", "energy_above_hull_meV_per_atom": 43}, "notes_on_the_results": {"notes": ["By their coarse meshes of k-points, the list's energies can be several meV off.", "This is the lowest state found from 35 collinear starts. The list's distances and energies, per Ti, are from rougher runs with fewer k-points, on the structure relaxed from parallel spins. With the two compared states relaxed and with the full k-points, the best other state (spins opposed in none of the Ti1–Ti4 pairs at 2.78 Å, half of Ti3–Ti4 at 2.95 Å, none of Ti2–Ti5 at 2.98 Å and none of Ti3–Ti5 at 2.99 Å) lies 7.2 meV per Ti higher. The list leaves out further states, from +18.7 up."]}}